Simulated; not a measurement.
{"formula": "SrAgTeF", "space_group": "P4/nmm", "property": "shifts of the vibrations at Γ with pressure", "method": {"name": "harmonic modes at Γ, from force constants by perturbation theory in r²SCAN, in cells with 2% less and more volume, with the shape and atoms relaxed", "program": "The DFT code, with our own scripts for the modes and their slopes", "known_error": "In our tests on 14 insulators without moments, half of 62 measured slopes, all under 10 cm⁻¹ per GPa, were met within 0.4, and nine in ten within 1.1."}, "notes": ["A Grüneisen parameter is −d ln ν/d ln V, and a slope is that times the frequency over the bulk modulus, both at zero pressure and 0 K.", "In our tests, two codes' Grüneisen parameters differed by up to 0.15 for lines above 170 cm⁻¹, and mostly by up to 0.4 for those from 90 to 150, and none under 90 was compared. For a line near 90 cm⁻¹ that pressure softens fast, they were −5.9 and −4.4.", "Polar modes are taken at their transverse frequencies.", "The values leave out spin–orbit coupling.", "The remaining notes are on the crystal's structure and ground state.", "r²SCAN puts Cu's and Ag's filled d levels too high, so such a compound's gap is typically 0.6 to 1.1 eV too narrow, and can close.", "With spin–orbit coupling a gap in r²SCAN is usually too narrow, so it needn't be nearer the real one than the gap without."], "values": {"highest_mode_slope_cm-1_per_GPa": 5.5, "highest_mode_gruneisen_parameter": 1.08, "least_gruneisen_parameter_of_modes_from_50_cm-1": 0.8, "modes": [{"frequency_cm-1": 52, "symmetry": "Eu", "allowed_in": "infrared", "gruneisen_parameter": 3.0, "slope_cm-1_per_GPa": 3.1, "kinetic_energy_and_motion": "Ag 62%, Sr 29%"}, {"frequency_cm-1": 54, "symmetry": "Eg", "allowed_in": "Raman", "gruneisen_parameter": 2.1, "slope_cm-1_per_GPa": 2.3, "kinetic_energy_and_motion": "Ag 52%, Te 43%"}, {"frequency_cm-1": 72, "symmetry": "B1g", "allowed_in": "Raman", "gruneisen_parameter": 2.2, "slope_cm-1_per_GPa": 3.2, "kinetic_energy_and_motion": "Ag 100%"}, {"frequency_cm-1": 78, "symmetry": "A2u", "allowed_in": "infrared", "gruneisen_parameter": 1.8, "slope_cm-1_per_GPa": 2.8, "kinetic_energy_and_motion": "Sr 63%, Ag 21%"}, {"frequency_cm-1": 95, "symmetry": "Eu", "allowed_in": "infrared", "gruneisen_parameter": 3.1, "slope_cm-1_per_GPa": 5.9, "kinetic_energy_and_motion": "Te 59%, Sr 29%"}, {"frequency_cm-1": 101, "symmetry": "Eg", "allowed_in": "Raman", "gruneisen_parameter": 2.0, "slope_cm-1_per_GPa": 4.1, "kinetic_energy_and_motion": "Ag 43%, Te 29%, Sr 28%"}, {"frequency_cm-1": 118, "symmetry": "A2u", "allowed_in": "infrared", "gruneisen_parameter": 2.1, "slope_cm-1_per_GPa": 4.8, "kinetic_energy_and_motion": "Te 48%, Ag 46%"}, {"frequency_cm-1": 118, "symmetry": "A1g", "allowed_in": "Raman", "gruneisen_parameter": 1.4, "slope_cm-1_per_GPa": 3.2, "kinetic_energy_and_motion": "Te 79%, Sr 21%"}, {"frequency_cm-1": 123, "symmetry": "Eg", "allowed_in": "Raman", "gruneisen_parameter": 2.2, "slope_cm-1_per_GPa": 5.3, "kinetic_energy_and_motion": "Sr 65%, Te 28%"}, {"frequency_cm-1": 151, "symmetry": "A1g", "allowed_in": "Raman", "gruneisen_parameter": 0.8, "slope_cm-1_per_GPa": 2.5, "kinetic_energy_and_motion": "Sr 79%, Te 21%"}, {"frequency_cm-1": 207, "symmetry": "Eu", "allowed_in": "infrared", "gruneisen_parameter": 2.01, "slope_cm-1_per_GPa": 8.2, "kinetic_energy_and_motion": "F 83%, Sr 17%; stretches Sr–F"}, {"frequency_cm-1": 216, "symmetry": "B1g", "allowed_in": "Raman", "gruneisen_parameter": 1.43, "slope_cm-1_per_GPa": 6.1, "kinetic_energy_and_motion": "F 100%; stretches Sr–F"}, {"frequency_cm-1": 255, "symmetry": "Eg", "allowed_in": "Raman", "gruneisen_parameter": 1.34, "slope_cm-1_per_GPa": 6.7, "kinetic_energy_and_motion": "F 99%; stretches Sr–F"}, {"frequency_cm-1": 261, "symmetry": "A2u", "allowed_in": "infrared", "gruneisen_parameter": 1.08, "slope_cm-1_per_GPa": 5.5, "kinetic_energy_and_motion": "F 86%; stretches Sr–F"}], "bulk_modulus_GPa": 51, "percent_change_of_axes_for_1_percent_of_volume": {"a": 0.24, "c": 0.51}}, "structure": {"origin_choice": 2, "cell": {"a": 4.333, "c": 9.697}, "sites": [["Ag", "2a", 0.75, 0.25, 0], ["Sr", "2c", 0.25, 0.25, 0.3657], ["Te", "2c", 0.25, 0.25, 0.8013], ["F", "2b", 0.75, 0.25, 0.5]], "relaxed_in": "r²SCAN", "starting_structure": "a calculated one from the Materials Project"}, "ground_state": {"method": "r²SCAN", "program": "dft", "energy_above_hull_meV_per_atom": 0, "magnetic_order": "none"}, "notes_on_the_results": {"notes": ["A separate calculation of its harmonic spectrum, by frozen waves, found no imaginary mode at its own wavevectors."]}, "run_times": {"this_property": ["r²SCAN relaxation in a fixed cell, 7 runs (8 atoms, 216 k-points): from 10 s (1 step) to 27 s (3 steps) on 4 vCPUs (AMD EPYC), summing to 1.9 min.", "r²SCAN DFPT Γ-point phonons with their ground state, 3 runs (8 atoms, 100 k-points): 18 to 21 s each on 16 vCPUs (AMD EPYC), summing to 58 s.", "Together these used 23 vCPU-minutes."]}}